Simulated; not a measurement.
{"formula": "TiNb2Se2S4", "space_group": "R3m", "property": "relaxed structure and formation energy", "method": {"name": "r²SCAN+rVV10", "program": "dft", "known_error": "On layered crystals in our tests, it missed measured formation enthalpies by 0.08 eV per atom and volumes by 1.9% on average. Its competing phases and elements may have used any of our builds. Put on one zero, their energies agreed within 0.13 meV per atom in nine of ten, but about one magnetic run in fifty ended in another state."}, "notes": ["A learned potential took the relaxation's first steps, and DFT finished it. No distortion of lower symmetry was looked for, except any that an order of spins or orbitals brings, so the crystal may be unstable against one.", "The hull is built from a list of measured and predicted phases of these elements, in the same method. Most of those were relaxed by a learned potential and then loosely by DFT, which in a few left the potential's cell as it was.", "In our tests the cohesive energies of 22 transition metals missed by 0.4 eV per atom on average, and a compound carries its elements' errors in proportion.", "The states at the Fermi level are averaged over about 0.1 eV.", "A label such as Nb1 counts that element's sites, in the structure's order.", "Our list of phases has no other structure of this formula, so none was compared.", "r²SCAN+rVV10 can give a metal moments that are too large, or that the real one lacks, and can choose the wrong order."], "caution": "Some of these results are doubtful; see the notes after them.", "values": {"formation_energy_eV_per_atom": -1.195, "energy_above_hull_meV_per_atom": 78, "cohesive_energy_eV_per_atom": 5.21, "band_gap_eV": 0.0, "states_at_fermi_level_per_eV_per_atom": 0.33, "unenhanced_sommerfeld_coefficient_mJ_per_K2_per_mol_of_atoms": 0.77, "density_g_per_cm3": 4.65, "volume_Å3_per_atom": 20.62, "magnetic_order": "ferromagnetic", "kind_of_order_is_decided_in_this_method": false, "net_moment_μB_per_formula_unit": 1.57, "dimensions_of_bonding": 2, "is_polar": true, "nearest_neighbours_Å": {"Nb–S": 2.49, "Ti–Se": 2.54}, "neighbours": {"Ti": "6 Se at 2.54 Å and 6 Ti at 3.39 Å [TiSe₆ trigonal prism]", "Nb1 and Nb2": "6 S at 2.49 Å and 6 Nb at 3.39 Å [NbS₆ trigonal prism]", "Se1 and Se2": "3 Ti at 2.54 Å", "S1, S2, S3 and S4": "3 Nb at 2.49 Å"}, "lowest_mixture_of_other_formulas": [{"formula": "TiNb4S8", "space_group": "P6_3/mmc", "share_of_atoms": 0.481, "formation_energy_eV_per_atom": -1.45, "structure_is_from": "the Materials Project"}, {"formula": "NbSe3", "space_group": "P2_1/m", "share_of_atoms": 0.296, "formation_energy_eV_per_atom": -0.801, "structure_is_from": "the Materials Project"}, {"formula": "TiS2", "space_group": "P-3m1", "share_of_atoms": 0.222, "formation_energy_eV_per_atom": -1.515, "structure_is_from": "the Materials Project"}], "energy_above_that_mixture_meV_per_atom": 78}, "structure": {"cell": {"a": 3.385, "c": 56.113}, "sites": [["Ti", "3a", 0, 0, 0], ["Nb", "3a", 0, 0, 0.2208], ["Nb", "3a", 0, 0, 0.7783], ["Se", "3a", 0, 0, 0.3044], ["Se", "3a", 0, 0, 0.3623], ["S", "3a", 0, 0, 0.0841], ["S", "3a", 0, 0, 0.1392], ["S", "3a", 0, 0, 0.86], ["S", "3a", 0, 0, 0.9151]], "relaxed_in": "r²SCAN+rVV10", "before_relaxation": {"source": "a calculated one from the Alexandria database", "space_group": "P3m1", "cell": {"a": 3.394, "c": 21.069}, "sites": [["Ti", "1a", 0, 0, 0], ["Nb", "1a", 0, 0, 0.3487], ["Nb", "1b", "1/3", "2/3", 0.6709], ["Se", "1b", "1/3", "2/3", 0.0782], ["Se", "1b", "1/3", "2/3", 0.9218], ["S", "1a", 0, 0, 0.5971], ["S", "1a", 0, 0, 0.7448], ["S", "1b", "1/3", "2/3", 0.2748], ["S", "1b", "1/3", "2/3", 0.4225]]}}, "notes_on_the_results": {"notes": ["The crystal's relaxation began in space group P3m1 with 9 atoms in the primitive cell, and didn't keep that symmetry.", "Through its 6 Se, Ti shares edges with 6 Ti. Through its 6 S, each Nb shares edges with 6 Nb.", "The strongest bonds, judged by their lengths, form layers, and the shortest contact between those is S–S at 3.61 Å.", "The formation energy is relative to ω-Ti (lower in r²SCAN+rVV10 than its usual form), bcc Nb, trigonal Se and orthorhombic S₈.", "The magnetic order is undecided, since the lowest states are too close to rank with confidence."]}, "run_times": {"relaxation_and_ground_state": ["The learned potential PET-MAD, first guess at the structure, which DFT may not use (9 atoms): 12 s on 4 vCPUs (Intel Xeon).", "r²SCAN+rVV10 single point, 13 runs (9 atoms): from 13 s (225 k-points, light settings) to 29 s (216 k-points, spin-polarised, light settings) on 4 vCPUs (AMD EPYC), summing to 4.2 min.", "r²SCAN+rVV10 single point, 23 runs (spin-polarised): from 7 s (9 atoms, 288 k-points, light settings) to 1.9 min (36 atoms, 144 k-points, light settings) on 16 vCPUs (AMD EPYC), summing to 15 min.", "r²SCAN+rVV10 relaxation, 16 runs (spin-polarised): from 23 s (9 atoms, 242 k-points, 6 steps) to 3.5 min (36 atoms, 160 k-points, 5 steps) on 16 vCPUs (AMD EPYC), summing to 21 min.", "r²SCAN+rVV10 single point, 2 runs (18 atoms, 108 k-points, spin-polarised, light settings): 75 s to 2.9 min each on 16 vCPUs (AMD EPYC).", "r²SCAN+rVV10 single point with band energies, 3 runs (9 atoms, 480 k-points, spin-polarised): from 30 s (bands at 30 k-points) to 61 s (bands at 341 k-points) on 16 vCPUs (AMD EPYC), summing to 2.1 min.", "Together these used 12 vCPU-hours."]}}